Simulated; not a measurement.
{"formula": "Al4Sb3As", "space_group": "P-43m", "property": "a dopant's or impurity's charge states, levels and formation energy", "of": {"defect": "Ca on Al's site"}, "series": ["Guests on Al's site in Al4Sb3As (P-43m)", "Ca on Al's site in different crystals"], "results": {"r²SCAN+rVV10": {"method": {"name": "r²SCAN+rVV10 supercell at one k-point, searched from several starting structures in PBEsol, corrected for its size, and set against HSE06's band edges", "program": "VASP 6.6.1 for the supercells and the alignment of the band edges, and our DFT code for the host's permittivities, gap in HSE06 and competing phases, with our own scripts for the search, the relaxations and the size correction", "known_error": "As it's run here, 23 levels of single acceptors were 0.20 eV from measured ones on average, or 48% of their mean depth, and mostly too deep. It gave no value for 1 more, which may be the harder ones. The tests of the method as it's run here weren't blind: the calculation, and our rules for which values count, were refined after results on those cases had been seen, though nothing was fitted to them. With earlier builds and no larger supercell, a blind test missed our pass mark on 15 acceptors, whose depths were 0.20 eV from measured ones on average (75% of the mean depth), and mostly too large. Formation energies were checked only for 8 interstitial 3d metals in Si, and were 0.43 eV (16%) from measured ones on average, and mostly too low.", "formation_energies": "They are VASP's, all lowered by 0.02 eV, which is our DFT code's difference from it on single points at a charge of −1, each with its own elements. That is because VASP's PAW files here are lighter."}, "values": {"host_band_gap_in_HSE06_eV": 1.42, "stable_charges": [0, -1], "transition_levels": [{"charges": "0/-1", "above_valence_band_eV": 0.3, "below_conduction_band_eV": 1.13}], "formation_energy_with_fermi_level_at_valence_band_top_eV": {"+1": 2.36, "0": 2.23, "-1": 2.52}, "formation_energy_with_fermi_level_in_mid_gap_eV": 1.81, "growth_for_these_energies": {"favours_the_defect": "most", "chemical_potentials_from_elements_at_0_K_eV": {"Ca": -2.25, "Al": -0.48}, "in_equilibrium_with": ["the phases into which the crystal would decompose, in its place", "elemental Sb", "solid AlSb from the Materials Project", "solid Ca₅Al₂Sb₆ from the Materials Project"]}, "unpaired_electrons": {"0": 1, "-1": 0}}, "bader_charges": {"method": "Bader's partition of r²SCAN+rVV10's density in our DFT code, on VASP's structures and spins, in units of e. They are usually much smaller than formal charges.", "by_the_cell's_charge": {"0": {"guest": 1.4, "atom_that_it_replaces": 1.91, "nearest_neighbours": [{"element": "Sb", "count": 3, "mean_charge": -1.74, "in_the_perfect_crystal": -1.87}, {"element": "As", "count": 1, "mean_charge": -2.04, "in_the_perfect_crystal": -2.03}]}, "−1": {"guest": 1.4, "atom_that_it_replaces": 1.91, "nearest_neighbours": [{"element": "Sb", "count": 3, "mean_charge": -1.89, "in_the_perfect_crystal": -1.87}, {"element": "As", "count": 1, "mean_charge": -2.08, "in_the_perfect_crystal": -2.03}]}}}, "second_code": {"method": "Our DFT code repeated the stable states in r²SCAN+rVV10 as single points on VASP's structures and spins, with its own PAW files and its own energies of the elements. It then searched each for a lower electronic state, with the spin free and the atoms held. The structures, the band edges, any change in a larger supercell and any hydrogen-like estimate are taken from the first calculation, so those aren't checked.", "levels_above_valence_band": {"(0/−1)": {"VASP_eV": 0.3, "dft_eV": 0.28, "difference_as_percent_of_the_gap": -0.8}}, "formation_energy_from_the_elements_in_mid_gap": {"VASP_eV": 0.07, "dft_eV": 0.04}, "search_by_charge": {"0": "It found no state more than 0.05 eV lower.", "−1": "It found no state more than 0.05 eV lower."}}, "g0w0": {"method": "Our DFT code ran G₀W₀ from r²SCAN, without spin–orbit coupling, on the host's own cell, with a k-mesh of 4×4×4, and on the defect's closed shells, with the supercell's 48 sites and one k-point. A closed shell's quasiparticle gives the level with the atoms held, and our own code corrects that for the cell's size, taking its charge as a point. VASP's energy of the relaxation that follows is added where an electron leaves, and subtracted where one arrives. A level that takes several electrons at once is the mean of its steps. These levels weren't converged in the cell's size or checked against measurements, and a d or f level can depend strongly on the functional from which G₀W₀ starts.", "host's_gap_eV": 1.66, "levels": {"(0/−1)": {"r²SCAN+rVV10's_level_as_percent_of_HSE06's_gap": 21, "G₀W₀'s_level_above_its_valence_band_eV": 0.24, "steps": [{"from_charge": -1, "to_charge": 0, "G₀W₀'s_level_with_the_atoms_held_eV": 0.07, "r²SCAN+rVV10's_relaxation_energy_eV": 0.17}]}}}}, "HSE06": {"method": {"name": "HSE06 supercell at one k-point, with the atoms relaxed from where r²SCAN+rVV10 left them after a search in PBEsol, and corrected for its size", "program": "Our DFT code, after the semilocal runs in VASP 6.6.1, with our own scripts for the search, the relaxations and the size correction", "known_error": "As it's run here, 22 levels of single acceptors were 0.12 eV from measured ones on average, or 29% of their mean depth. It gave no value for 2 more, which may be the harder ones. The tests of the method as it's run here weren't blind: the calculation, and our rules for which values count, were refined after results on those cases had been seen, though nothing was fitted to them."}, "values": {"host_band_gap_eV": 1.42, "stable_charges": [0, -1], "transition_levels": [{"charges": "0/-1", "above_valence_band_eV": 0.18, "below_conduction_band_eV": 1.25}]}}, "DD-RSH-CAM": {"method": {"name": "DD-RSH-CAM supercell at one k-point, with the atoms relaxed from where r²SCAN+rVV10 left them after a search in PBEsol, and corrected for its size", "program": "Our DFT code, after the semilocal runs in VASP 6.6.1, with our own scripts for the search, the relaxations and the size correction", "known_error": "As it's run here, 20 levels of single acceptors were 0.53 eV from measured ones on average, or 122% of their mean depth, and mostly too deep. We count that as a miss. It gave no value for 4 more, which may be the harder ones. The tests of the method as it's run here weren't blind: the calculation, and our rules for which values count, were refined after results on those cases had been seen, though nothing was fitted to them."}, "values": {"host_band_gap_eV": 1.47, "stable_charges": [0, -1], "transition_levels": [{"charges": "0/-1", "above_valence_band_eV": 0.25, "below_conduction_band_eV": 1.23}]}}}, "formation_energy_from_the_elements_in_mid_gap": {"about": "The guest comes from its element at 0 K, and any atom that it replaces returns to its own, so no compound limits their chemical potentials. The Fermi level is in the middle of HSE06's gap, and each method has its own lowest charge there. The elements have r²SCAN's structures and magnetic orders in each method, but for weak moments and moves worth under 0.05 eV, and any change that r²SCAN found in a larger supercell is added in each. Unless it's noted otherwise, the r²SCAN and rev-vdW-DF2 values are VASP's, shifted by our DFT code's difference from it on single points in r²SCAN. The HSE06 value comes from the same code and supercells as its levels, with no dispersion forces. The rev-vdW-DF2 value comes from single points in VASP on r²SCAN's structures and spins, at each charge within 0.5 eV of the lowest in r²SCAN. HSE06's and rev-vdW-DF2's formation energies haven't been checked against measurements.", "r²SCAN+rVV10": {"program": "VASP, shifted towards our DFT code", "charge": -1, "energy_eV": 0.04}, "HSE06": {"program": "our DFT code", "charge": -1, "energy_eV": 0.21, "by_charge_with_fermi_level_at_valence_band_top_eV": {"0": 0.74, "−1": 0.92}}, "rev-vdW-DF2": {"program": "VASP, shifted towards our DFT code", "charge": -1, "energy_eV": 0.21}, "agreement": {"on_the_sign": "too near zero to tell", "spread_eV": 0.17, "spread_as_percent_of_the_mean_size": 111}}, "explaining_quantities": {"about": "These are for the first supercell, and the charges that came out stable, except those whose energy is only an estimate. Each functional relaxes from the last one's structure, and stops once it's predicted to gain under 8 meV more (16 in r²SCAN, after its first step), so distances may be a few hundredths of an Å off its own minimum, or still the last one's. One k-point can split bonds that should be equal, by as much as 6% for a soft centre in a narrow gap, and so a splitting of that size doesn't show a real distortion. A guest's move off its site may be false too. Orbitals are Kohn–Sham ones at the supercell's one k-point, which misses the band edges, and count from that functional's own valence-band top with no correction for the cell's charge, so they aren't transition levels. The nearest atoms needn't all be bonded.", "host_band_edges_on_r²SCAN+rVV10's_structure_with_the_mean_potentials_aligned": {"r²SCAN+rVV10": {"valence_band_top_eV": 0.0, "conduction_band_bottom_eV": 1.13}, "HSE06": {"valence_band_top_eV": -0.26, "conduction_band_bottom_eV": 1.17}}, "host_static_permittivity_in_r²SCAN_principal_values": [11.3, 11.3, 11.3], "r²SCAN+rVV10": {"moments_and_shares": "within VASP's atomic spheres", "nearest_atoms_of_the_replaced_atom_Å": {"As": [2.51], "Sb": [2.65, 2.65, 2.65]}, "by_charge": {"0": {"nearest_atoms_Å": {"As": [2.76], "Sb": [2.99, 3.02, 3.03]}, "guest_off_its_site_Å": 0.66, "largest_move_of_a_host_atom_Å": 0.71, "the_cell's_moment_μB": 1, "moment_on_the_guest_μB": 0.02, "highest_filled_orbital": {"eV": -0.31, "percent_on_the_guest": 4}, "lowest_empty_orbital": {"eV": 0.15, "percent_on_the_guest": 6}}, "-1": {"nearest_atoms_Å": {"As": [2.77], "Sb": [2.95, 2.96, 2.97]}, "guest_off_its_site_Å": 0.36, "largest_move_of_a_host_atom_Å": 0.62, "the_cell's_moment_μB": 0, "highest_filled_orbital": {"eV": -0.18, "percent_on_the_guest": 8}, "lowest_empty_orbital": {"eV": 1.68, "percent_on_the_guest": 2}}}}, "HSE06": {"moments_and_shares": "Hirshfeld's and Voronoi's, in our DFT code", "nearest_atoms_of_the_replaced_atom_Å": {"As": [2.51], "Sb": [2.65, 2.65, 2.65]}, "by_charge": {"0": {"nearest_atoms_Å": {"As": [2.76], "Sb": [3.02, 3.02, 3.04]}, "guest_off_its_site_Å": 0.55, "largest_move_of_a_host_atom_Å": 0.7, "the_cell's_moment_μB": 1, "moment_on_the_guest_μB": 0.08, "highest_filled_orbital": {"eV": -0.33, "percent_on_the_guest": 4}, "lowest_empty_orbital": {"eV": 0.46, "percent_on_the_guest": 8}}, "-1": {"no_atom_moved_in_this_functional": true, "nearest_atoms_Å": {"As": [2.78], "Sb": [2.95, 2.96, 2.96]}, "guest_off_its_site_Å": 0.36, "largest_move_of_a_host_atom_Å": 0.62, "the_cell's_moment_μB": 0, "highest_filled_orbital": {"eV": -0.23, "percent_on_the_guest": 7}, "lowest_empty_orbital": {"eV": 2.01, "percent_on_the_guest": 2}}}}, "DD-RSH-CAM": {"moments_and_shares": "Hirshfeld's and Voronoi's, in our DFT code", "nearest_atoms_of_the_replaced_atom_Å": {"As": [2.51], "Sb": [2.65, 2.65, 2.65]}, "by_charge": {"0": {"nearest_atoms_Å": {"As": [2.77], "Sb": [3.02, 3.02, 3.03]}, "guest_off_its_site_Å": 0.57, "largest_move_of_a_host_atom_Å": 0.7, "the_cell's_moment_μB": 1, "moment_on_the_guest_μB": 0.08, "highest_filled_orbital": {"eV": -0.31, "percent_on_the_guest": 4}, "lowest_empty_orbital": {"eV": 0.56, "percent_on_the_guest": 8}}, "-1": {"no_atom_moved_in_this_functional": true, "nearest_atoms_Å": {"As": [2.77], "Sb": [2.95, 2.96, 2.96]}, "guest_off_its_site_Å": 0.36, "largest_move_of_a_host_atom_Å": 0.62, "the_cell's_moment_μB": 0, "highest_filled_orbital": {"eV": -0.22, "percent_on_the_guest": 7}, "lowest_empty_orbital": {"eV": 2.06, "percent_on_the_guest": 2}}}}}, "structure": {"host": {"relaxed_in": "r²SCAN+rVV10", "relaxed_by": "our DFT code", "cell": {"a": 6.035}, "sites": [["Al", "4e", 0.2401, 0.2401, 0.2401], ["Sb", "3c", 0, 0.5, 0.5], ["As", "1a", 0, 0, 0]], "starting_structure": "an ordered model of a disordered alloy, made by putting other elements into a structure from the Materials Project or the Crystallography Open Database and relaxing it with the learned potential PET-OMat"}, "defect_in_r²SCAN+rVV10": {"supercell_vectors_Å": [[-6.035, -6.035, 6.035], [-6.035, 6.035, 6.035], [-6.035, 0.0, -12.07]], "the_16_nearest_atoms_from_the_guest_by_charge_Å": {"0": [["As", -1.84, -1.79, -1.0], ["Sb", 1.93, 1.99, -1.12], ["Sb", 1.52, -1.4, 2.2], ["Sb", -1.42, 1.55, 2.18], ["Al", -0.16, -3.04, -2.28], ["Al", -3.09, -0.11, -2.27], ["Al", 3.16, -0.09, -2.27], ["Al", -0.16, 3.19, -2.24], ["Sb", 1.43, -1.48, -3.74], ["Al", 3.05, -2.92, 0.71], ["Sb", -1.55, 1.5, -3.75], ["Al", -2.98, 3.1, 0.76], ["Al", -3.09, -3.04, 0.68], ["Al", 3.25, 3.3, 0.7], ["Al", -0.02, -2.87, 3.75], ["Al", -2.92, 0.04, 3.74]], "-1": [["As", -1.63, -1.56, -1.61], ["Sb", 1.87, -1.26, 1.91], ["Sb", 1.84, 1.95, -1.26], ["Sb", -1.26, 1.94, 1.86], ["Al", 0.14, -2.76, -2.8], ["Al", -2.82, -2.76, 0.16], ["Al", -2.81, 0.21, -2.79], ["Al", 3.32, -2.66, 0.24], ["Al", 3.32, 0.31, -2.67], ["Al", 0.2, -2.66, 3.34], ["Al", -2.72, 0.32, 3.3], ["Al", 0.23, 3.41, -2.7], ["Al", -2.71, 3.41, 0.25], ["Sb", 1.73, -1.19, -4.22], ["Sb", 1.73, -4.21, -1.24], ["Sb", -1.26, -4.22, 1.74]]}}}, "notes": {"on all the methods": ["Charges from +3 to −1 were calculated, in a supercell of 48 atoms whose images lie 10.5 Å apart. There, at one mean-value k-point, away from Γ, VASP relaxed 64 defect structures with PBEsol, and then, with r²SCAN+rVV10, the best at each charge that the defect held. A relaxation stops, often at its first step in the second functional, once it is predicted to gain under 4 meV more in the first or 8 meV in the second (16 after its first step), and that gain is counted. One that runs out of steps may have up to 50 meV left. The size correction (after Kumagai and Oba) uses a static permittivity of 11.3. Of the structures in PBEsol, 28 began from random distortions, at charges of +1, 0 and −1. Where PBEsol left other forms near the best there, the lowest few were relaxed in r²SCAN+rVV10 too. Last, five in PBEsol began from the best structure of a nearby charge. That stage, with its finds carried to nearby charges, lowered the first supercell's own state by 0.20 eV at +1.", "With r²SCAN+rVV10, VASP also ran the states that are stable or nearly so in a larger supercell, of 96 atoms whose images lie 14.8 Å apart, but at a charge of 0, a carrier that was held in the first cell didn't stay localised there by our test, which can be too strict. So they all keep the first cell's energies, of which that state's is less sure than usual.", "At a charge of +1 at least one starting structure didn't settle, or moved atoms too far out for this cell, and is left out.", "Only the nearest neighbours are listed, so longer bonds may be left out.", "Every value leaves out spin–orbit coupling, which in r²SCAN+rVV10 narrows the host's gap by 0.18 eV (16%).", "The host was relaxed with its symmetry kept. On a coarser k-mesh that both codes took, VASP's gap with the supercell's PAW files differs from our DFT code's in HSE06 by +0.018 eV (+1.3%), and in DD-RSH-CAM by +0.088 eV (+6.0%). The conduction-band bottom is set by our DFT code's gap, so depths below it from VASP's cells would change by as much against VASP's own.", "DD-RSH-CAM's share of exact exchange comes from the electronic permittivity in r²SCAN, and wasn't made self-consistent. Fitted to the screening in the random-phase approximation on r²SCAN's bands, its inverse range is 1.16 Å⁻¹.", "The search can still miss a lower structure. In 91 settled defects of a random sample, twelve further random starting structures at each charge that they held lowered the least energy at some Fermi level by over 0.1 eV in 11, in r²SCAN's first supercell. The median of those falls was 0.4 eV (17% of the gap), and the largest 1.9 eV. Counting unstable charges too, 27 of 424 states fell by over 0.1 eV. This record's values include no such further random structures.", "At a charge of +1, the stage with random starts replaced the search's earlier state, for a gain of under 0.5 eV. That earlier state didn't go on to any larger supercell or hybrid, where it could be the lower. ", "These energies are the first supercell's alone, at one k-point. ", "To scale any error here, 0.1 eV is 7% of this crystal's gap in HSE06. The tests and other runs of ours that the methods' notes cite mostly used earlier builds of the programs."], "on r²SCAN+rVV10": ["Aligned by the mean electrostatic potential, HSE06's valence-band top lies 0.26 eV below r²SCAN+rVV10's, and its conduction-band bottom 0.04 eV above r²SCAN+rVV10's, whose gap is 1.13 eV with the supercell's settings. Unless it is said below, a deep level stays put while those edges move, so its depth changes by that edge's shift.", "No positive state was found to be stable in the gap (though the crossing (+1/0) lies only 0.13 eV inside the valence band).", "At a charge of −1, it has 1 As at 2.77 Å and 3 Sb at 2.96 Å, where Al had 1 As at 2.51 Å and 3 Sb at 2.65 Å, and lies 0.4 Å off the site. At a charge of 0, with one unpaired electron and 49% of the atoms' spin on one Sb, it has 1 As at 2.76 Å and 3 Sb at 2.99 to 3.03 Å, where Al had 1 As at 2.51 Å and 3 Sb at 2.65 Å, and lies 0.7 Å off the site, and one Sb atom has moved 0.7 Å away from the defect's site.", "These energies put the crystal 26 meV per atom above its competing phases of other formulas, which is within the functional's error, so it is taken as level with them, which narrows the chemical potentials' range or fixes them.", "The following capture's numbers are only for information, and aren't settled, since a carrier didn't stay localised in the larger supercell. At a charge of 0 the defect can capture an electron from the conduction-band bottom, which frees 1.13 eV. The atoms then move, by 8.5 amu^½ Å in mass-weighted distance, and give 0.29 eV to phonons, so the emission peaks at 0.83 eV. Of that relaxation, 0.03 eV is the correction for the cell's size, mostly for the ions' polarisation beyond it. The motion and its forces are only those within the cell. By the forces that set off that motion, the phonons' mean energy is 19 meV, and so the Huang–Rhys factor is 15. That makes the band 0.18 eV wide at half its height in the cold, and 0.30 eV at 300 K. The two states' parabolas cross 0.59 eV up, which is the classical barrier to capture without light. Any error in HSE06's gap passes into these energies.", "These numbers aren't settled, and are only for information. With the Fermi level at the valence-band top, the formation energy came out at 3.34 eV at a charge of +2.", "The chemical potentials rest on energies at 0 K in r²SCAN+rVV10, by our DFT code, of the elements, the host and any competing phases, each relaxed within its symmetry and searched for lower magnetic states in small cells. Those phases were picked from lists of known and predicted crystals by earlier calculations and learned potentials' estimates, so one may have been missed. Unmeasured cells that seem to be only the host with a little of the guest weren't counted."], "on HSE06": ["Our DFT code then relaxed the perfect cell and five of the defect's structures in HSE06, on the same lattice but without dispersion forces. The perfect cell's atoms moved by up to 0.01 Å, which gained 0.00 eV, and the defect's structures were given the same moves beforehand. The valence-band top and the gap of 1.42 eV are HSE06's by our DFT code for the crystal's own cell, whose atoms were relaxed likewise, but on a k-mesh and with its symmetry kept. That hardly changed the gap.", "At each structure's end our DFT code searched for a lower electronic state, with the net spin free. The atoms were held in that search, so it can miss a state that is lower only once they have moved. For the states that count it found none more than 0.03 eV lower.", "No positive state was found to be stable in the gap (though the crossing (+1/0) lies only 0.29 eV inside the valence band).", "Counting from the valence-band top, the study from r²SCAN+rVV10's energies, in the same gap, has (0/−1) at 0.30 eV.", "At a charge of −1, it has 1 As at 2.78 Å and 3 Sb at 2.96 Å, where Al had 1 As at 2.52 Å and 3 Sb at 2.65 Å, and lies 0.4 Å off the site. At a charge of 0, with one unpaired electron and 46% of the atoms' spin on one Sb, it has 1 As at 2.76 Å and 3 Sb at 3.03 Å, where Al had 1 As at 2.52 Å and 3 Sb at 2.65 Å, and lies 0.6 Å off the site.", "The defect's own relaxation in HSE06 gained 0.06 eV at +2, 0.02 eV at +1, 0.01 eV at 0 and 0.00 eV at −1.", "The atoms then move, by 7.1 amu^½ Å in mass-weighted distance, and give 0.28 eV to phonons, so the emission peaks at 0.97 eV. By the forces that set off that motion, the phonons' mean energy is 21 meV. That makes the band 0.18 eV wide at half its height in the cold, and 0.29 eV at 300 K. The two states' parabolas cross 0.86 eV up, which is the classical barrier to capture without light. Any error in HSE06's gap passes into these energies. Stiff modes rule the phonons' mean energy, and far softer ones the atoms' motion, so that Huang–Rhys factor can't be trusted. This hybrid's light, as it's calculated here, wasn't checked against measurement. In r²SCAN+rVV10 a carrier at a charge of 0 didn't stay localised in the larger supercell. The hybrid wasn't run there, so the first cell's small size may be what holds its own, and this capture's numbers are less sure. This capture's relaxation rests on one k-point in the first supercell, and has no usable check on more. ", "The search can miss holes that are trapped on separate anions, and the hybrid was given a further start for them only where its notes say so, on one choice of atoms. So a state with several holes may lie lower than any here, by some tenths of an eV or more, which would move or add levels on the valence band's side."], "on DD-RSH-CAM": ["Our DFT code then relaxed the perfect cell and five of the defect's structures in DD-RSH-CAM, on the same lattice but without dispersion forces. The perfect cell's atoms hardly moved. The valence-band top and the gap of 1.47 eV are DD-RSH-CAM's by our DFT code for the crystal's own cell, whose atoms were relaxed likewise, but on a k-mesh and with its symmetry kept. That hardly changed the gap. DD-RSH-CAM's share of exact exchange falls from 100% at short range to 10% at long range, which is the inverse of the crystal's electronic permittivity, and is half way between at 0.4 Å.", "At each structure's end our DFT code searched for a lower electronic state, with the net spin free. The atoms were held in that search, so it can miss a state that is lower only once they have moved. For the states that count it found none more than 0.03 eV lower.", "No positive state was found to be stable in the gap (though the crossing (+1/0) lies only 0.23 eV inside the valence band).", "Counting from the valence-band top, the study from r²SCAN+rVV10's energies, in HSE06's gap of 1.4 eV, has (0/−1) at 0.30 eV. That puts (0/−1) 1.13 eV below HSE06's conduction-band bottom.", "At a charge of −1, it has 1 As at 2.77 Å and 3 Sb at 2.96 Å, where Al had 1 As at 2.51 Å and 3 Sb at 2.65 Å, and lies 0.4 Å off the site. At a charge of 0, with one unpaired electron and 44% of the atoms' spin on one Sb, it has 1 As at 2.77 Å and 3 Sb at 3.03 Å, where Al had 1 As at 2.51 Å and 3 Sb at 2.65 Å, and lies 0.6 Å off the site, and one Sb atom has moved 0.7 Å away from the defect's site.", "The defect's own relaxation in DD-RSH-CAM gained 0.04 eV at +2, 0.01 eV at +1, 0.01 eV at 0 and 0.00 eV at −1.", "The atoms then move, by 7.2 amu^½ Å in mass-weighted distance, and give 0.26 eV to phonons, so the emission peaks at 0.97 eV. By the forces that set off that motion, the phonons' mean energy is 20 meV. That makes the band 0.17 eV wide at half its height in the cold, and 0.28 eV at 300 K. The two states' parabolas cross 0.92 eV up, which is the classical barrier to capture without light. Any error in DD-RSH-CAM's gap passes into these energies. Stiff modes rule the phonons' mean energy, and far softer ones the atoms' motion, so that Huang–Rhys factor can't be trusted. This hybrid's light, as it's calculated here, wasn't checked against measurement. In r²SCAN+rVV10 a carrier at a charge of 0 didn't stay localised in the larger supercell. The hybrid wasn't run there, so the first cell's small size may be what holds its own, and this capture's numbers are less sure. This capture's relaxation rests on one k-point in the first supercell, and has no usable check on more. ", "The search can miss holes that are trapped on separate anions, and the hybrid was given a further start for them only where its notes say so, on one choice of atoms. So a state with several holes may lie lower than any here, by some tenths of an eV or more, which would move or add levels on the valence band's side."]}, "run_times": ["HSE06 single point, with a search for lower states, in our DFT code, 2 runs (48 atoms): 87 to 123 s each on 8 vCPUs (AMD EPYC, Intel Xeon).", "HSE06 relaxation, with a search for lower states, in our DFT code (48 atoms): 15 s on one H200.", "HSE06 band edges of the host in our DFT code (8 atoms): 7 s on 16 vCPUs (AMD EPYC).", "HSE06 relaxation of the host's own cell in our DFT code (8 atoms): 12 s on 8 vCPUs (Intel Xeon).", "HSE06 band edges of the host in our DFT code (8 atoms): 7 s on 8 vCPUs (AMD EPYC).", "HSE06 relaxation, with a search for lower states, in our DFT code, 5 runs (48 atoms): 150 to 317 s each on 8 vCPUs (AMD EPYC, Intel Xeon).", "DD-RSH-CAM single point, with a search for lower states, in our DFT code, 2 runs (48 atoms): 88 to 124 s each on 8 vCPUs (AMD EPYC, Intel Xeon).", "DD-RSH-CAM relaxation, with a search for lower states, in our DFT code, 6 runs (48 atoms): 78 to 557 s each on 8 vCPUs (AMD EPYC, Intel Xeon).", "DD-RSH-CAM band edges of the host in our DFT code (8 atoms): 8 s on 16 vCPUs (AMD EPYC).", "DD-RSH-CAM relaxation of the host's own cell in our DFT code (8 atoms): 22 s on 8 vCPUs (Intel Xeon).", "DD-RSH-CAM band edges of the host in our DFT code (8 atoms): 44 s on 8 vCPUs (Intel Xeon).", "HSE06 single point of a reference in our DFT code, 2 runs (1 atoms): 11 to 12 s each on 8 vCPUs (AMD EPYC).", "r²SCAN+rVV10 single point, with a search for lower states, in our DFT code, 3 runs (48 atoms): 42 to 94 s each on 8 vCPUs (AMD EPYC, Intel Xeon).", "r²SCAN+rVV10 single point of a reference in our DFT code, 2 runs (1 atoms): 3 to 4 s each on 8 vCPUs (AMD EPYC).", "G₀W₀ of the host in our DFT code (8 atoms): 25 s on 16 vCPUs (Intel Xeon).", "G₀W₀ of a doped supercell in our DFT code (48 atoms): 93 s on 16 vCPUs (Intel Xeon)."]}